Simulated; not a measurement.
{"material": "amorphous SiO₂/largely crystalline HfO₂ with an oxide layer of 50% Nb and 50% Ta", "family": "dipole layers between amorphous silica and largely crystalline hafnia", "design": {"dopant": "Nb", "codopant": "Ta", "share": 50}, "added_cations_1e14_per_cm2": {"Nb": 3.63, "Ta": 3.63}, "method": "Learned potentials made this structure. NEP89 quenched the two films, and PET-MAD relaxed them, and then, with every mass set to 25 u, melted the middle of the stack at 5000 K, held it at 3200 K for 4.5 ps, cooled it to 1400 K in 9 ps and then to 100 K, and relaxed it. r²SCAN at 500 eV (PAW, Γ point, dipole correction) then relaxed it for up to 12 steps, towards 0.12 eV/Å. Atoms tagged 0 stayed where the potentials put them, and those tagged 2 moved as one body. The undoped stacks' and crystalline oxides' values were calculated beforehand in the DFT code, with the same PAW files. A threshold shift is the vacuum step of a blank, which is the same stack with a layer of HfO₂, less this stack's.", "check_against_measurements": "This method missed its check: for six elements, differences between mean shifts were 0.32 V off, where 0.25 was allowed and predicting no change gives 0.44. That supports a large change's direction, and not its size. The other quantities are unchecked. No measured shift was compared for Nb.", "limits": "There is no silicon channel, gate metal or fixed charge, and the layer was put at the interface by hand. The potentials have no explicit long-range electrostatics. PET-MAD's energies favour large dipoles more than r²SCAN's do, so it probably exaggerates differences between layers. The slab's free faces can set its gap. The melt's height is fixed by an assumed volume for each oxide, which the added thickness mostly repeats.", "note": "This is one small glass. Its step scatters from glass to glass by 0.6 to 1.2 V, depending on the layer, so only the mean of many is a prediction. A state's shares are as the DFT code divides it among the atoms, and another division would give other shares.", "zero_of_the_shifts": "The blank only adds HfO₂ to HfO₂, which should shift nothing, yet its vacuum step lies 0.26 ± 0.05 V from that of the stack with no layer, for an unknown cause. So the zero of these shifts is unsure by about that much, and those from the blank were mostly more negative than the measured ones. This layer's mean shift is negative from the blank and positive from the stack with no layer, so the calculation doesn't show which way it moves a threshold.", "threshold_shift_of_all_cells_V": {"mean": -0.201, "standard_error": 0.067, "cells": 128, "mean_from_the_stack_with_no_layer": 0.063}, "r2SCAN": {"vacuum_step_hafnia_less_silica_eV": -1.533, "slab_gap_eV": 3.633, "highest_filled_state_shares": {"Si": 0.0, "O": 0.96, "Hf": 0.04, "Ta": 0.01, "Nb": 0.0}, "lowest_empty_state_shares": {"Si": 0.0, "O": 0.32, "Hf": 0.02, "Ta": 0.09, "Nb": 0.57}, "threshold_shift_V": 0.16, "largest_force_left_eV_per_angstrom": 0.08, "dopants": {"Nb": {"effective_coordination_number": 4.62, "oxygen_bond_angstrom": 1.914, "share_of_its_oxygens_on_Si": 0.17, "share_of_its_oxygens_on_Hf": 0.5}, "Ta": {"effective_coordination_number": 4.92, "oxygen_bond_angstrom": 1.935, "share_of_its_oxygens_on_Si": 0.0, "share_of_its_oxygens_on_Hf": 0.74}}, "Si_O_Si_bridges": 46, "oxygens_on_one_Si": 4, "O_O_bonds": 0}, "structure_from_the_learned_potentials": {"cell_angstrom": [10.5, 10.5, 30.0], "elements": "Si Si Si O Si O Si O O O O Si Si Si Si O O Si O Si Si O O Si O Si O O Si O O Si O Si O Si Si O Si Si Si O O O O O O O O Si O O O O Si O O O O O O O O O O O O O O O O O O Hf Hf O O O O O O O O O Hf O O O O O O O O Hf O O O Hf O Hf O O Hf O Hf Hf Hf O O O Hf O O Hf Hf O O Hf O O Hf Hf O O O Hf Hf O O Hf Hf O Hf O O O O Hf Hf O O Hf O O O O Ta O O Ta O O Ta O Nb O O O O Nb Nb O O O O O O Nb Ta O O O", "tags": "1011110001110111010111011010011010000100011100000101010010010000010101112111121121112221222121112212112211222222221122221121211112112121121212211111111111111111111111111111", "positions_angstrom": [[2.795, 7.193, 11.419], [4.583, 10.281, 6.335], [5.43, 6.236, 11.245], [4.584, 10.005, 12.582], [0.624, 9.066, 11.933], [8.242, 3.888, 10.294], [7.96, 3.932, 8.72], [3.571, 0.845, 5.577], [2.392, 4.998, 7.839], [1.865, 6.198, 12.251], [5.783, 6.916, 9.833], [8.164, 6.492, 12.246], [2.43, 1.911, 6.094], [4.01, 0.737, 11.725], [4.634, 3.19, 10.612], [3.384, 0.589, 10.186], [4.439, 0.126, 7.938], [0.945, 5.011, 12.809], [9.932, 1.533, 7.593], [8.978, 3.906, 11.721], [9.987, 1.326, 11.239], [4.255, 7.016, 12.043], [4.771, 2.489, 9.115], [2.024, 2.614, 11.829], [5.315, 4.619, 10.966], [3.667, 1.329, 8.739], [3.068, 6.608, 9.936], [2.744, 3.464, 5.665], [8.448, 7.494, 6.891], [0.46, 8.507, 13.44], [0.813, 2.169, 10.837], [3.612, 7.319, 6.622], [3.039, 3.428, 10.856], [7.721, 10.218, 6.153], [0.664, 5.128, 5.973], [2.115, 6.365, 8.67], [6.062, 6.389, 8.36], [9.118, 2.351, 12.178], [2.249, 4.91, 6.214], [8.604, 1.15, 8.447], [9.87, 1.815, 5.989], [1.653, 3.584, 13.073], [10.331, 8.561, 10.605], [8.755, 6.643, 10.695], [9.361, 3.34, 5.652], [0.924, 1.578, 5.524], [7.606, 2.42, 8.262], [9.434, 7.773, 8.169], [8.337, 8.736, 5.851], [9.871, 7.314, 9.684], [4.711, 6.505, 7.5], [5.103, 1.977, 11.611], [7.852, 10.403, 7.766], [0.056, 0.079, 12.075], [9.651, 4.77, 6.395], [9.295, 4.494, 7.968], [0.634, 6.354, 9.342], [6.132, 10.405, 5.808], [3.072, 6.178, 5.565], [10.419, 4.651, 11.619], [4.128, 8.732, 6.035], [7.008, 7.414, 7.585], [8.808, 6.131, 6.061], [6.715, 4.896, 8.35], [2.352, 7.602, 7.631], [2.181, 8.69, 11.529], [8.712, 0.802, 5.41], [3.149, 5.291, 14.982], [2.51, 1.845, 7.721], [9.083, 0.885, 9.969], [6.595, 6.684, 12.216], [0.46, 5.669, 14.204], [8.574, 1.72, 24.517], [2.989, 6.949, 20.522], [8.208, 10.441, 20.481], [7.013, 6.817, 18.74], [1.823, 8.763, 20.925], [8.544, 3.47, 22.562], [7.967, 2.662, 15.238], [5.647, 8.441, 17.199], [0.89, 8.706, 24.59], [4.385, 8.954, 20.722], [9.805, 7.083, 18.956], [10.242, 3.458, 19.188], [4.699, 5.208, 23.047], [8.578, 8.712, 24.526], [8.541, 10.459, 22.57], [1.703, 7.263, 18.967], [5.818, 3.461, 22.75], [3.328, 1.712, 24.529], [8.547, 6.97, 22.561], [1.882, 1.858, 20.148], [0.574, 6.964, 22.761], [3.068, 3.509, 20.335], [2.338, 4.062, 18.306], [9.703, 5.261, 20.907], [3.33, 8.703, 24.517], [7.288, 6.961, 24.143], [9.679, 1.565, 20.812], [9.954, 5.216, 23.048], [9.066, 10.21, 15.306], [0.418, 7.935, 15.958], [7.283, 3.465, 24.143], [3.295, 6.941, 22.569], [8.384, 6.836, 20.423], [2.986, 0.078, 20.427], [9.954, 8.711, 23.06], [3.289, 10.465, 22.572], [3.29, 3.452, 22.563], [3.328, 5.199, 24.523], [9.955, 1.713, 23.055], [0.888, 1.714, 24.585], [0.885, 5.214, 24.581], [7.286, 10.463, 24.151], [5.804, 8.503, 19.23], [9.714, 8.678, 20.983], [0.566, 3.463, 22.764], [2.039, 10.459, 24.16], [6.139, 8.709, 24.574], [0.568, 10.461, 22.777], [8.609, 3.498, 20.442], [5.737, 5.232, 19.312], [6.133, 5.212, 24.572], [4.408, 1.639, 20.875], [8.575, 5.22, 24.514], [0.656, 5.348, 18.666], [5.809, 1.742, 19.118], [4.01, 0.602, 18.552], [6.322, 1.558, 17.165], [2.038, 6.955, 24.154], [4.763, 9.283, 14.425], [1.535, 10.178, 18.904], [4.698, 1.713, 23.053], [4.488, 6.897, 19.237], [6.136, 1.718, 24.576], [6.615, 10.362, 19.163], [7.242, 8.537, 20.693], [4.706, 8.707, 23.05], [0.162, 1.453, 18.781], [5.814, 10.462, 22.766], [7.412, 3.766, 18.599], [2.038, 3.459, 24.151], [5.82, 6.958, 22.752], [4.419, 5.149, 20.948], [3.055, 8.019, 14.677], [7.238, 1.872, 20.515], [7.628, 0.988, 15.931], [6.361, 10.463, 14.952], [9.008, 1.82, 17.401], [3.394, 4.659, 16.717], [3.564, 10.462, 15.592], [9.564, 10.144, 18.964], [0.472, 8.67, 19.505], [4.699, 3.473, 19.02], [6.476, 6.976, 16.317], [1.412, 1.515, 17.104], [5.738, 7.493, 14.738], [7.189, 5.142, 20.71], [1.849, 5.961, 16.894], [9.497, 8.461, 14.853], [3.185, 1.168, 16.895], [8.187, 7.7, 16.036], [4.98, 5.526, 17.173], [9.889, 4.774, 17.068], [8.65, 7.556, 13.342], [1.885, 5.204, 20.473], [3.794, 2.827, 16.27], [1.787, 6.791, 15.118], [8.37, 3.786, 16.887], [2.727, 1.339, 12.54], [7.278, 5.136, 16.196], [8.251, 4.921, 12.737]]}, "structure_after_r2SCAN": {"cell_angstrom": [10.5, 10.5, 30.0], "elements": "Si Si Si O Si O Si O O O O Si Si Si Si O O Si O Si Si O O Si O Si O O Si O O Si O Si O Si Si O Si Si Si O O O O O O O O Si O O O O Si O O O O O O O O O O O O O O O O O O Hf Hf O O O O O O O O O Hf O O O O O O O O Hf O O O Hf O Hf O O Hf O Hf Hf Hf O O O Hf O O Hf Hf O O Hf O O Hf Hf O O O Hf Hf O O Hf Hf O Hf O O O O Hf Hf O O Hf O O O O Ta O O Ta O O Ta O Nb O O O O Nb Nb O O O O O O Nb Ta O O O", "tags": "1011110001110111010111011010011010000100011100000101010010010000010101112111121121112221222121112212112211222222221122221121211112112121121212211111111111111111111111111111", "positions_angstrom": [[2.829, 7.186, 11.409], [4.583, 10.281, 6.335], [5.442, 6.19, 11.225], [4.582, 9.969, 12.52], [0.654, 9.03, 11.899], [8.213, 3.885, 10.298], [7.96, 3.932, 8.72], [3.571, 0.845, 5.577], [2.392, 4.998, 7.839], [1.856, 6.237, 12.277], [5.783, 6.916, 9.833], [8.204, 6.491, 12.192], [2.43, 1.911, 6.094], [4.01, 0.718, 11.705], [4.62, 3.17, 10.61], [3.372, 0.586, 10.173], [4.439, 0.126, 7.938], [0.922, 4.978, 12.719], [9.932, 1.533, 7.593], [9.045, 3.9, 11.667], [9.991, 1.275, 11.234], [4.278, 6.974, 12.028], [4.771, 2.489, 9.115], [2.014, 2.572, 11.811], [5.306, 4.59, 10.927], [3.667, 1.329, 8.739], [3.066, 6.572, 9.937], [2.744, 3.464, 5.665], [8.448, 7.494, 6.891], [0.519, 8.392, 13.394], [0.839, 2.061, 10.811], [3.612, 7.319, 6.622], [3.026, 3.41, 10.86], [7.721, 10.218, 6.153], [0.664, 5.128, 5.973], [2.115, 6.365, 8.67], [6.062, 6.389, 8.36], [9.166, 2.35, 12.152], [2.249, 4.91, 6.214], [8.604, 1.15, 8.447], [9.87, 1.815, 5.989], [1.6, 3.546, 13.039], [10.364, 8.545, 10.573], [8.764, 6.634, 10.639], [9.361, 3.34, 5.652], [0.924, 1.578, 5.524], [7.606, 2.42, 8.262], [9.434, 7.773, 8.169], [8.337, 8.736, 5.851], [9.886, 7.307, 9.658], [4.711, 6.505, 7.5], [5.093, 1.963, 11.609], [7.852, 10.403, 7.766], [0.012, 0.012, 12.102], [9.651, 4.77, 6.395], [9.295, 4.494, 7.968], [0.637, 6.344, 9.323], [6.132, 10.405, 5.808], [3.072, 6.178, 5.565], [10.503, 4.596, 11.441], [4.128, 8.732, 6.035], [7.008, 7.414, 7.585], [8.808, 6.131, 6.061], [6.715, 4.896, 8.35], [2.352, 7.602, 7.631], [2.213, 8.686, 11.496], [8.712, 0.802, 5.41], [2.998, 5.425, 14.608], [2.51, 1.845, 7.721], [9.075, 0.856, 9.967], [6.631, 6.524, 12.193], [0.299, 5.654, 14.035], [8.323, 1.887, 24.088], [2.767, 7.109, 20.092], [7.989, 10.606, 20.039], [6.774, 7.011, 18.274], [1.579, 8.917, 20.512], [8.293, 3.638, 22.134], [7.916, 2.79, 14.851], [5.332, 8.612, 16.695], [0.638, 8.873, 24.162], [4.154, 9.133, 20.265], [9.603, 7.23, 18.558], [10.065, 3.637, 18.794], [4.447, 5.376, 22.618], [8.326, 8.88, 24.098], [8.29, 10.627, 22.142], [1.512, 7.435, 18.535], [5.567, 3.629, 22.322], [3.077, 1.88, 24.1], [8.296, 7.138, 22.132], [1.666, 2.015, 19.752], [0.323, 7.132, 22.333], [2.856, 3.674, 19.907], [2.156, 4.169, 17.912], [9.458, 5.433, 20.504], [3.079, 8.871, 24.088], [7.037, 7.129, 23.714], [9.449, 1.734, 20.394], [9.703, 5.384, 22.619], [9.016, 10.358, 15.114], [0.304, 8.046, 15.817], [7.032, 3.633, 23.714], [3.044, 7.109, 22.14], [8.156, 7.018, 19.999], [2.764, 0.239, 20.011], [9.703, 8.879, 22.631], [3.038, 10.632, 22.143], [3.038, 3.62, 22.134], [3.077, 5.367, 24.094], [9.704, 1.881, 22.626], [0.636, 1.882, 24.156], [0.634, 5.382, 24.152], [7.034, 10.631, 23.722], [5.552, 8.696, 18.75], [9.475, 8.844, 20.548], [0.315, 3.631, 22.336], [1.788, 10.627, 23.732], [5.888, 8.877, 24.146], [0.316, 10.629, 22.348], [8.407, 3.681, 20.011], [5.523, 5.396, 18.914], [5.882, 5.38, 24.144], [4.176, 1.801, 20.462], [8.324, 5.388, 24.085], [0.496, 5.517, 18.215], [5.584, 1.88, 18.694], [3.81, 0.76, 18.143], [6.207, 1.874, 16.777], [1.786, 7.123, 23.725], [4.725, 9.341, 14.4], [1.353, 10.332, 18.471], [4.446, 1.881, 22.624], [4.28, 7.06, 18.823], [5.884, 1.886, 24.147], [6.444, 10.521, 18.66], [6.991, 8.712, 20.228], [4.455, 8.875, 22.622], [-0.024, 1.628, 18.403], [5.562, 10.63, 22.338], [7.278, 4.048, 18.201], [1.787, 3.627, 23.723], [5.569, 7.126, 22.323], [4.176, 5.315, 20.521], [3.027, 8.098, 14.521], [7.023, 2.038, 20.06], [7.55, 1.163, 15.635], [6.312, 10.574, 14.738], [8.811, 1.995, 17.106], [3.241, 4.788, 16.316], [3.344, 10.604, 15.286], [9.375, 10.307, 18.552], [0.261, 8.83, 19.079], [4.525, 3.634, 18.618], [6.345, 7.044, 16.019], [1.125, 1.699, 16.682], [5.734, 7.547, 14.406], [6.952, 5.354, 20.312], [1.715, 6.072, 16.518], [9.374, 8.577, 14.744], [2.903, 1.329, 16.521], [8.067, 7.856, 15.889], [4.845, 5.648, 16.787], [9.732, 4.936, 16.642], [8.622, 7.695, 13.178], [1.661, 5.37, 20.045], [3.591, 2.944, 15.874], [1.621, 6.971, 14.74], [8.221, 3.942, 16.495], [2.729, 1.311, 12.528], [7.129, 5.266, 15.744], [8.431, 4.951, 12.722]]}, "run_times": ["melt and quench of 2 cells with the learned potential PET-MAD, 64 runs (172 atoms): 2,566 to 5,999 s each on 4 vCPUs (AMD EPYC, Intel Xeon).", "r²SCAN relaxation, 128 runs (172 atoms): 135 to 1,030 s each on 16 vCPUs (AMD EPYC, Intel Xeon).", "HSE06 single point, 4 runs (172 atoms): 442 to 1,088 s each on 16 vCPUs (AMD EPYC, Intel Xeon)."]}